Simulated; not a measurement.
{"property": "how strain changes a hop's barrier", "host": "bcc W", "formula": "W", "defect": "an interstitial H", "symbol": "H_i", "method": "Plane-wave PAW DFT, in a supercell of 128 sites with 4×4×4 k-points, Methfessel–Paxton smearing of 0.2 eV and the defect's own symmetry, at 0 K and without vibrations, dispersion or spin–orbit coupling. The starts are the lowest form and the highest saddle of the lowest path for long-range travel that a search with elastic bands had found in r²SCAN, without strain and with an older build. PBEsol relaxed the atoms to 0.005 eV/Å without strain, and to 0.01 at each strain of the series. The saddle, to twice those forces, came from a minimum-mode search on 2×2×2 k-points that tested its curvature and order once but not its ends, and was mostly followed by relaxations across that mode and our own Newton steps along it. r²SCAN and RPBE each moved the atoms again, without strain. Each method has its own lattice and elastic constants, and its cutoff's middle is 510 eV in PBEsol, 570 eV in r²SCAN and 510 eV in RPBE. Each relaxed cell was searched for lower electronic states of that symmetry. A strained one starts from the unstrained structure and magnetic order, so another form may come lower under strain. Dipoles come from the stress less the perfect supercell's, averaged over the defect's own symmetry.", "known_error": "This kind missed its check against measurements. The main methods missed five measured migration volumes, all small and four of them in metals, by 93% of their mean size on average, and one in its sign. PBEsol came within 15% on average of ten activation volumes of diffusion in Cu, Ag, Au and Al, but those are mostly the vacancy's formation. Five interstitials' anisotropies at rest in bcc metals came within 4% on average, though four were measured only as one range. No compound or saddle's anisotropy was checked. The k-mesh suits the barrier and the migration volume, in which its error mostly cancels, but is coarse for each state's own relaxation volume and dipole. ", "definitions": "Strain and stress are positive in tension. The conventional cell's a lies along x and its b in the plane of x and y, and tensors are listed as xx, yy, zz, yz, xz and xy. The elastic dipole is minus the formation energy's slope in the strain, with the atoms' chemical potentials fixed. The relaxation volume is that energy's slope in the pressure, where 1 Å³ is 6.24 meV/GPa. It's the crystal's change of volume at a fixed number of sites. An atom's listed neighbours are only its nearest, and may leave out bonds that are over about a tenth longer. The barrier is the saddle's energy over the lowest form's, which needn't lie beside it, and leaves out the defect's formation. The migration dipole is the saddle's less the mean over the lowest form's orientations, and a positive migration volume means that pressure raises the barrier. Under biaxial strain the crystal is a film on the named plane with a free face, and under uniaxial stress a bar along the named direction with free sides, both by linear elasticity. Slopes are for the printed orientation under each equivalent plane or direction. The series takes at each sign the one that lowers the energy most, as if the defect could turn, and does so for the form and the saddle separately, so it gives the easiest copy of this hop, which needn't be enough for long-range travel. The barrier's slopes hold only while a strain splits the lowest form's orientations by less than kT.", "notes": [], "host_crystal": {"space_group": "Im-3m", "a_b_c_Å": {"PBEsol": [3.154, 3.154, 3.154], "r²SCAN": [3.169, 3.169, 3.169], "RPBE": [3.197, 3.197, 3.197]}, "volume_per_atom_Å3": {"PBEsol": 15.69, "r²SCAN": 15.91, "RPBE": 16.34}, "bulk_modulus_GPa": {"PBEsol": 323, "r²SCAN": 319, "RPBE": 293}, "elastic_constants_in_PBEsol_GPa": {"C11": 549, "C12": 209, "C44": 149}}, "lowest_form": {"structure_in_PBEsol": {"point_group_within_0.04_Å": "-42m", "in_words": "One H lies between the sites, with 4 W at 1.83 Å.", "nearest_atoms_Å": ["H 0.00 0.00 0.00", "W 1.64 0.00 0.82", "W -1.64 0.00 0.82", "W 0.00 1.64 -0.82", "W 0.00 -1.64 -0.82"]}, "Bader_charges_and_volumes_in_PBEsol": "H -0.52 e and 3.1 Å³", "elastic_dipole_eV": {"PBEsol": [5.5, 5.5, 5.1, 0.0, 0.0, 0.0], "r²SCAN": [5.4, 5.4, 5.2, 0.0, 0.0, 0.0], "RPBE": [5.1, 5.1, 4.9, 0.0, 0.0, 0.0]}, "relaxation_volume_Å3": {"PBEsol": 2.7, "r²SCAN": 2.7, "RPBE": 2.8}}, "saddle": {"structure_in_PBEsol": {"point_group_within_0.04_Å": "mm2", "in_words": "One H lies between the sites, with 3 W at 1.76 to 1.80 Å and 2 W at 2.29 Å.", "nearest_atoms_Å": ["H 0.00 0.00 0.00", "W -0.38 1.68 -0.38", "W -0.38 -1.68 -0.38", "W 1.27 0.00 1.27", "W -1.94 0.00 1.22", "W 1.22 0.00 -1.94"]}, "Bader_charges_and_volumes_in_PBEsol": "H -0.51 e and 3.2 Å³", "elastic_dipole_eV": {"PBEsol": [4.3, 8.2, 4.3, 0.0, 1.4, 0.0], "r²SCAN": [4.4, 8.0, 4.4, 0.0, 1.4, 0.0], "RPBE": [4.2, 7.6, 4.2, 0.0, 1.3, 0.0]}, "relaxation_volume_Å3": {"PBEsol": 2.8, "r²SCAN": 2.8, "RPBE": 2.9}}, "hop": {"largest_moves_between_its_ends": "H by (0.8, 0.0, -0.8) Å", "barrier_eV": {"PBEsol": 0.21, "r²SCAN": 0.22, "RPBE": 0.2}, "migration_dipole_eV": {"PBEsol": [-1.1, 2.8, -1.1, 0.0, 1.4, 0.0], "r²SCAN": [-0.9, 2.7, -0.9, 0.0, 1.4, 0.0], "RPBE": [-0.9, 2.5, -0.9, 0.0, 1.3, 0.0]}, "migration_volume_Å3": {"PBEsol": 0.1, "r²SCAN": 0.1, "RPBE": 0.1}, "slopes_of_the_barrier": {"meV_per_%_of_biaxial_strain": {"(1 1 0), (1 -1 0), (0 1 -1), (0 1 1)": {"PBEsol": 9, "r²SCAN": 8, "RPBE": 7}, "(1 0 -1)": {"PBEsol": -51, "r²SCAN": -51, "RPBE": -47}, "(1 0 1)": {"PBEsol": -2, "r²SCAN": 1, "RPBE": -1}}, "meV_per_%_of_strain_under_uniaxial_stress": {"[1 0 0], [0 0 1]": {"PBEsol": 15, "r²SCAN": 14, "RPBE": 13}, "[0 1 0]": {"PBEsol": -34, "r²SCAN": -32, "RPBE": -30}}}, "classical_rates_with_an_assumed_prefactor_of_1e13_per_s": {"at_400_°C": {"log10_of_hops_per_s": {"PBEsol": 11.5, "r²SCAN": 11.4, "RPBE": 11.5}, "factor_at_1_GPa_of_pressure": {"PBEsol": 0.99, "r²SCAN": 0.99, "RPBE": 0.98}, "range_of_the_methods_in_decades": 0.1}}}, "agreement_of_the_methods": "Each of the defect's volumes and slopes has 3 methods. Of the 6 that aren't close to zero, they agree on every sign, and their range is a median 11% of the largest size.", "series_in_PBEsol": {"hydrostatic_pressure": {"volume_change_%": [-1.5, 0.0, 1.5], "pressure_GPa": [5.0, 0.0, -4.67], "lowest_form": {"mean_distance_from_H_to_its_4_nearest_W_Å": [1.819, 1.829, 1.838]}, "saddle": {"mean_distance_from_H_to_its_3_nearest_W_Å": [1.765, 1.774, 1.782]}, "barrier_eV": [0.21, 0.207, 0.203]}, "biaxial_strain_on_(1 1 0)_unless_another_is_named": {"strain_%": [-2.0, -1.0, 0.0, 1.0, 2.0], "stress_GPa": [-12.59, -5.97, 0.0, 5.35, 10.14], "volume_change_per_unit_strain": 1.17, "lowest_form": {"plane": ["(1 1 0)", "(1 1 0)", null, "(1 0 -1)", "(1 0 -1)"], "mean_distance_from_H_to_its_4_nearest_W_Å": [1.819, 1.823, 1.829, 1.838, 1.848]}, "saddle": {"plane": ["(1 1 0)", "(1 1 0)", null, "(1 0 -1)", "(1 0 -1)"], "mean_distance_from_H_to_its_3_nearest_W_Å": [1.769, 1.771, 1.774, 1.791, 1.81]}, "barrier_eV": [0.19, 0.199, 0.207, 0.16, 0.118]}, "uniaxial_stress_along_[1 0 0]_unless_another_is_named": {"strain_%": [-1.0, 0.0, 1.0], "stress_GPa": [-4.46, 0.0, 4.21], "volume_change_per_unit_strain": 0.45, "lowest_form": {"direction": ["[0 0 1]", null, "[1 0 0]"], "mean_distance_from_H_to_its_4_nearest_W_Å": [1.829, 1.829, 1.834]}, "saddle": {"direction": ["[1 0 0]", null, "[0 1 0]"], "mean_distance_from_H_to_its_3_nearest_W_Å": [1.776, 1.774, 1.787]}, "barrier_eV": [0.194, 0.207, 0.175]}}, "run_times": ["PBEsol relaxation and search for lower states of the perfect supercell, in the DFT code (128 atoms): 93 s on 32 vCPUs (AMD EPYC).", "PBEsol relaxation and search for lower states, in the DFT code (129 atoms): 341 s on 32 vCPUs (AMD EPYC).", "PBEsol relaxations and searches for lower states under strain of the perfect supercell, in the DFT code, 6 runs (128 atoms): 270 to 1,079 s each on 32 vCPUs (AMD EPYC).", "PBEsol relaxations and searches for lower states under strain, in the DFT code, 3 runs (129 atoms): 857 to 2,116 s each on 32 vCPUs (AMD EPYC, Intel Xeon).", "PBEsol relaxations and searches for lower states under strain, in the DFT code, in which at least one calculation stopped for want of memory (129 atoms): 1,929 s on 32 vCPUs (Intel Xeon).", "PBEsol saddle search, in the DFT code (129 atoms): 730 s on 32 vCPUs (AMD EPYC).", "PBEsol saddle search and search for lower states, in the DFT code (129 atoms): 644 s on 32 vCPUs (AMD EPYC).", "PBEsol saddle searches and searches for lower states under strain, in the DFT code, 3 runs (129 atoms): 1,849 to 4,711 s each on 32 vCPUs (AMD EPYC, Intel Xeon).", "PBEsol saddle searches and searches for lower states under strain, in the DFT code, in which at least one calculation stopped for want of memory, 2 runs (129 atoms): 521 to 924 s each on 32 vCPUs (AMD EPYC).", "r²SCAN relaxation and search for lower states of the perfect supercell, in the DFT code (128 atoms): 129 s on 32 vCPUs (AMD EPYC).", "r²SCAN relaxation and search for lower states, in the DFT code (129 atoms): 560 s on 32 vCPUs (AMD EPYC).", "r²SCAN saddle search and search for lower states, in the DFT code (129 atoms): 850 s on 32 vCPUs (AMD EPYC).", "RPBE relaxation and search for lower states of the perfect supercell, in the DFT code (128 atoms): 123 s on 32 vCPUs (AMD EPYC).", "RPBE relaxation and search for lower states, in the DFT code (129 atoms): 398 s on 32 vCPUs (AMD EPYC).", "RPBE saddle search and search for lower states, in the DFT code (129 atoms): 494 s on 32 vCPUs (AMD EPYC)."]}